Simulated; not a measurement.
{"formula": "Sr3Pd3Sb", "space_group": "Cmcm", "property": "Bader charges", "method": {"name": "r²SCAN, with Bader's analysis of the density", "program": "our DFT code", "known_error": "In our tests on over 100 crystals, our DFT code's and VASP's mean charges of an element differed by 0.01 e in the median, and by about 0.3 e at most, in perchlorates, where our DFT code's match a calculation with all the electrons."}, "notes": ["Sites are numbered by element in the order of the structure's list, and are given only where an element's atoms differ by 0.05 e or more.", "A Bader charge is not an oxidation state: in a salt it's usually smaller, and in an alloy it also counts how the atoms share the space.", "Our own script averages the atoms' charges, and gives any maximum of the density on a bond between two like atoms of a non-metal or metalloid to those atoms.", "Electrons between the atoms, as in an electride, count as an atom's unless the density has a maximum there.", "The values leave out spin–orbit coupling."], "structure": {"cell": {"a": 4.545, "b": 10.998, "c": 14.627}, "sites": [["Sr", "4c", 0, 0.0063, 0.25], ["Sr", "8f", 0, 0.2883, 0.102], ["Pd", "4c", 0, 0.706, 0.25], ["Pd", "8f", 0, 0.4239, 0.5904], ["Sb", "4a", 0, 0, 0]], "relaxed_in": "r²SCAN", "starting_structure": "a calculated one from the Alexandria database"}, "values": {"mean_charges_e": {"Sr": 1.33, "Pd": -1.09, "Sb": -0.71}, "charges_of_unlike_sites_e": {"Pd1": -1.35, "Pd2": -0.96}, "mean_basin_volumes_Å3": {"Sr": 20.5, "Pd": 29.3, "Sb": 33.5}}, "ground_state": {"method": "r²SCAN", "program": "our DFT code", "energy_above_hull_meV_per_atom": 121, "magnetic_order": "none"}, "run_times": {"this_property": ["Our DFT code, r²SCAN single point with Bader charges (14 atoms, 288 k-points): 13 s on 16 vCPUs (AMD EPYC)."]}}